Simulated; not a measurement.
{"formula": "NaHg2AcF8", "space_group": "P2/m", "property": "effective masses", "method": {"name": "r²SCAN without spin–orbit coupling or phonons, as the bare bands' conductivity masses, averaged over each edge's carriers at 300 K", "program": "The DFT code and BoltzTraP2 26.3.1"}, "notes": ["A carrier's mass is the harmonic mean over directions.", "The distance to the next band is the least at one k-point, among the states within 0.1 eV of the edge.", "Spin–orbit coupling on its heavy atoms can change the masses markedly.", "Coordinates of k are in the reciprocal axes of the conventional cell.", "The remaining notes are on the crystal's structure and ground state.", "The gap of a halide in r²SCAN is typically 25 to 35% too narrow, by our tests.", "With spin–orbit coupling a gap in r²SCAN is usually too narrow, so it needn't be nearer the real one than the gap without."], "caution": "Some of these results are doubtful; see the notes after them.", "values": {"electron_mass_mₑ": 0.56, "electron_masses_by_direction_mₑ": {"at 15° from a": 0.62, "across that direction": 0.54}, "electron_density_of_states_mass_mₑ": 0.55, "effective_density_of_conduction_states_at_300_K_per_cm3": 1e+19, "conduction_bottom_at": "Γ", "distance_to_the_next_conduction_band_eV": 1.63, "hole_mass_mₑ": 12, "hole_masses_by_direction_mₑ": {"along b": 8.1, "at 6° from [101]": 13, "at 27° from a": 18}, "hole_density_of_states_mass_mₑ": 13, "effective_density_of_valence_states_at_300_K_per_cm3": 1.1e+21, "valence_top_at": "near k = (0.26, 0.5, −0.38)", "distance_to_the_next_valence_band_eV": 0.03}, "structure": {"cell": {"a": 5.603, "b": 4.045, "c": 8.225, "beta": 90.66}, "sites": [["Na", "1a", 0, 0, 0], ["Hg", "2n", 0.4706, 0.5, 0.7843], ["Ac", "1c", 0, 0, 0.5], ["F", "2m", 0.2153, 0, 0.7678], ["F", "2m", 0.3045, 0, 0.2844], ["F", "2n", 0.2476, 0.5, 0.0248], ["F", "2n", 0.2538, 0.5, 0.5387]], "relaxed_in": "r²SCAN", "starting_structure": "a calculated one from the Alexandria database"}, "ground_state": {"method": "r²SCAN", "program": "dft", "energy_above_hull_meV_per_atom": 66, "magnetic_order": "none"}, "notes_on_the_results": {"notes": ["The remaining notes are on the crystal's structure and ground state.", "The crystal's relaxation began in space group P-1 with 12 atoms in the primitive cell, and ended within 0.03 Å of the higher symmetry of space group P2/m."], "on_the_method": {"known_error": "We have no test on bands as narrow as its holes', whose masses depend strongly on the functional, and whose real carriers often hop as small polarons, while in our tests the electrons' masses of 12 semiconductors were 8% off HSE06's."}}, "run_times": {"this_property": ["r²SCAN single point with band energies, 5 runs (12 atoms, 48 k-points): from 14 s (bands at 142 k-points) to 28 s (bands at 262 k-points) on 16 vCPUs (Intel Xeon), summing to 2.0 min.", "r²SCAN single point with band energies (12 atoms, 48 k-points, bands at 1 k-point): 24 s on 4 vCPUs (Intel Xeon).", "BoltzTraP2, band interpolation and Boltzmann transport (12 atoms, 5 bands, 666 irreducible k-points): 10 s on 4 vCPUs (Intel Xeon).", "Together these used 35 vCPU-minutes."]}}